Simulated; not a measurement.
{"formula": "Ba4YSbO8", "space_group": "Cmmm", "property": "Seebeck coefficient against doping and temperature", "of": {"carriers": "holes"}, "method": {"name": "Boltzmann equation at a constant relaxation time, on HSE06's bands with spin–orbit coupling, as our own script fitted them to its levels and r²SCAN's", "program": "The DFT code and BoltzTraP2 26.3.1", "known_error": "In our only tests with gaps over 1 eV in r²SCAN, on three oxides and TiCoSb, whose gaps reach 2.2 eV, it fell short of all 14 measured coefficients, typically by a third."}, "notes": ["BoltzTraP2 interpolated the bands from 125 k-points that symmetry leaves distinct, and misses further points near the edges by about 2 meV.", "Each mass is that of one parabolic band with as many holes and the same conductivity or Seebeck coefficient.", "The values without an axis are for grains of all orientations side by side.", "While one sign of carrier conducts, the coefficient depends on how the relaxation time changes with energy, and not on its length. The second set of values has scattering in proportion to the density of states, which in doped crystals missed measurements by more, nearly always falling short, and sometimes had the wrong sign.", "Doping only moves the Fermi level in the static crystal's bands, which is crude at 10²¹ per cm³. Phonon drag and polarons are left out, and whether the crystal can be so doped or so heated isn't calculated.", "The remaining notes are on the crystal's structure and ground state.", "The gap in r²SCAN is typically 20 to 30% too narrow, by our tests."], "caution": "Some of these results are doubtful; see the notes after them.", "structure": {"cell": {"a": 5.933, "b": 13.514, "c": 5.962}, "sites": [["Ba", "4i", 0, 0.3528, 0], ["Ba", "4j", 0, 0.1482, 0.5], ["Y", "2a", 0, 0, 0], ["Sb", "2c", 0.5, 0, 0.5], ["O", "4i", 0, 0.1661, 0], ["O", "4j", 0, 0.3495, 0.5], ["O", "8o", 0.2616, 0, 0.2672]], "relaxed_in": "r²SCAN", "starting_structure": "a guess, made by putting other elements into another crystal's structure, and relaxing or resizing it with learned potentials"}, "values": {"net_doping_per_cm3": [1e+18, 1e+19, 1e+20, 1e+21], "seebeck_coefficient_microvolt_per_K": {"300 K": [693, 495, 300, 120], "600 K": [777, 578, 381, 190], "900 K": [843, 645, 447, 257]}, "seebeck_coefficient_with_scattering_by_density_of_states_microvolt_per_K": {"300 K": [616, 418, 225, 60], "600 K": [727, 528, 332, 152], "900 K": [806, 608, 411, 228]}, "seebeck_coefficient_by_axis_microvolt_per_K": {"a": {"300 K": [694, 496, 303, 135], "600 K": [855, 657, 461, 284], "900 K": [934, 736, 538, 346]}, "b": {"300 K": [697, 499, 303, 121], "600 K": [752, 554, 355, 154], "900 K": [775, 576, 378, 175]}, "c": {"300 K": [670, 472, 276, 90], "600 K": [804, 606, 411, 240], "900 K": [931, 733, 536, 353]}}, "conductivity_over_relaxation_time_1e18_per_ohm_m_s": {"300 K": [0.0056, 0.056, 0.54, 4.3], "600 K": [0.0034, 0.034, 0.33, 2.9], "900 K": [0.0027, 0.027, 0.27, 2.5]}, "conductivity_over_relaxation_time_by_axis_1e18_per_ohm_m_s": {"a": {"300 K": [0.0024, 0.024, 0.23, 1.8], "600 K": [0.0019, 0.018, 0.18, 1.8], "900 K": [0.0023, 0.023, 0.23, 2.4]}, "b": {"300 K": [0.012, 0.12, 1.2, 9.9], "600 K": [0.0071, 0.071, 0.7, 5.9], "900 K": [0.0046, 0.046, 0.45, 4.0]}, "c": {"300 K": [0.002, 0.02, 0.19, 1.3], "600 K": [0.0011, 0.011, 0.11, 0.94], "900 K": [0.0012, 0.012, 0.12, 1.2]}}, "fermi_level_below_the_valence_band_top_eV": {"300 K": [-0.15, -0.09, -0.03, 0.05], "600 K": [-0.36, -0.24, -0.12, 0.01], "900 K": [-0.59, -0.41, -0.23, -0.05]}, "conductivity_mass_in_electron_masses": {"300 K": [5.0, 5.0, 5.2, 6.5], "600 K": [8.4, 8.4, 8.5, 9.8], "900 K": [10, 10, 11, 11]}, "seebeck_mass_in_electron_masses": {"300 K": [4.7, 4.7, 4.7, 4.5], "600 K": [4.5, 4.5, 4.5, 4.4], "900 K": [5.0, 5.0, 5.0, 5.2]}, "highest_power_factor_over_relaxation_time_1e10_W_per_m_K2_s": {"300 K": 7.2, "600 K": 10, "900 K": 17}, "doping_at_that_power_factor_per_cm3": {"300 K": 5e+20, "600 K": 1e+21, "900 K": 1e+21}, "seebeck_coefficient_at_that_power_factor_microvolt_per_K": {"300 K": 174, "600 K": 190, "900 K": 257}, "gap_of_these_bands_eV": 4.69}, "ground_state": {"method": "r²SCAN", "program": "dft", "energy_above_hull_meV_per_atom": 0, "magnetic_order": "none"}, "notes_on_the_results": {"notes": ["The holes are so heavy that they may hop rather than move in bands, which the calculation assumes.", "The bands are r²SCAN's, corrected by a fit to HSE06's own levels at 38 k-points. Near the edges the fit misses a point that is left out of it by about 4 meV, on average.", "The bands have a gap of 4.69 eV, against a gap of 3.63 eV in r²SCAN with spin–orbit coupling.", "Within 0.3 eV of their top, the valence bands have maxima at the zone-boundary point k = (0, 0, 0.5) (one valley), at the zone-boundary point k = (0, 1, 0) (one valley, 0.21 eV lower) and at Γ (one valley, 0.24 eV lower). Here k is in the reciprocal axes of the conventional cell. Valleys with a barrier of under 15 meV between them count as one.", "The highest power factor is sought among the dopings of 10¹⁷ to 10²¹ per cm³ that give the coefficient the carriers' own sign, and leave the Fermi level within 0.5 eV of the gap. At 600 and 900 K it is still rising at one of those limits."]}, "run_times": {"this_property": ["r²SCAN+SOC single point with band energies, 5 runs (14 atoms, 36 k-points): from 13 s (bands at 3 k-points) to 36 s (bands at 25 k-points) on 16 vCPUs (Intel Xeon), summing to 2.1 min.", "Gaussian-process model of a hybrid's correction to the bands, 3 runs: 1 s each on 4 vCPUs, summing to 3 s.", "HSE06+SOC single point with band energies, 2 runs (14 atoms, 3×3×3 k-mesh, light settings): 2.1 min (bands at 12 k-points) and 2.6 min (bands at 18 k-points) on 16 vCPUs (Intel Xeon).", "BoltzTraP2, band interpolation and Boltzmann transport (14 atoms, 13 bands, 125 irreducible k-points): 4 s on 4 vCPUs (AMD EPYC).", "BoltzTraP2, band interpolation and search for valleys (14 atoms, 13 bands, 125 irreducible k-points): 2 s on 4 vCPUs (AMD EPYC).", "Together these used 1.8 vCPU-hours."]}}